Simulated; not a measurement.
{"formula": "AuAsTe4", "space_group": "C2/m", "property": "band gap", "method": {"name": "HSE06, without phonons or spin–orbit coupling, but for the values that name the coupling", "program": "dft", "known_error": "In our tests HSE06 closed several narrow gaps, of up to 0.3 eV, and an optical one of 0.75 eV. A zero can also be false where the real crystal has a lower symmetry."}, "notes": ["The calculation keeps the crystal's symmetry, so it could miss a gap that needs orbitals or charges to order, or atoms to pair."], "structure": {"cell": {"a": 12.725, "b": 4.216, "c": 7.134, "beta": 123.71}, "sites": [["Au", "2a", 0, 0, 0], ["As", "2d", 0, 0.5, 0.5], ["Te", "4i", 0.1483, 0, 0.4748], ["Te", "4i", 0.352, 0, 0.013]], "relaxed_in": "r²SCAN+rVV10", "starting_structure": "a calculated one from the Alexandria database"}, "values": {"band_gap_eV": 0.0, "band_gap_with_spin_orbit_eV": 0.0}, "ground_state": {"method": "r²SCAN+rVV10", "program": "dft", "energy_above_hull_meV_per_atom": 46, "band_gap_eV": 0.0, "band_gap_with_spin_orbit_eV": 0.0, "magnetic_order": "none"}, "notes_on_the_results": {"notes": ["When HSE06 is made self-consistent with spin–orbit coupling, there is still no gap."]}, "run_times": {"this_property": ["HSE06 single point with band energies (6 atoms, 108 k-points, bands at 11 k-points): 31 s on 16 vCPUs (AMD EPYC).", "r²SCAN+SOC single point with band energies (6 atoms, 192 k-points, with a search for the band edges over many further k-points): 19 s on 16 vCPUs (AMD EPYC).", "HSE06+SOC single point with band energies (6 atoms, 108 k-points, bands at 3 k-points): 3.1 min on 16 vCPUs (AMD EPYC).", "r²SCAN single point, 2 runs (6 atoms): 5 s (72 k-points) and 23 s (576 k-points) on 4 vCPUs (AMD EPYC).", "r²SCAN single point with band energies (6 atoms, 288 k-points, bands at 418 k-points): 15 s on 16 vCPUs (AMD EPYC).", "Together these used 69 vCPU-minutes."]}}